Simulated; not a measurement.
{"formula": "TiS3", "space_group": "P2_1/m", "property": "band gap's change with temperature", "method": {"name": "the non-adiabatic theory of Allen, Heine and Cardona, with r²SCAN's electrons and harmonic phonons from displaced atoms in a supercell", "program": "VASP 6.6.1, with our DFT code for the Born charges, the electronic permittivity and the expansion's effect on the gap; UPET 0.3.1 for the learned potentials; phonopy 4.13.0 to test the phonons; and our own scripts for the force constants, the longest polar waves, Fröhlich's estimate and the expansion", "known_error": "In our tests on tetrahedral group IV, III–V and II–VI semiconductors, 12 slopes near 300 K were typically 12% off measurement, mostly too gentle, and 15 zero-point shifts 40% off (most against the values in Miglio et al., arXiv:2011.12765), mostly too large in size, but other crystals may err far more: in LiH the method missed nearly all of the gap's measured fall from 0 to 300 K."}, "notes": ["Each shift, and each change of the cell, is from the static crystal, whose atoms are at rest. A band edge's shift is positive upward in energy. The edges' wave vectors are the ground state's, and a real or warm crystal may order its valleys otherwise. Excitons, spin–orbit coupling and the phonons' anharmonicity are left out.", "The thermal expansion is by the quasi-harmonic approximation to first order, in the learned potential PET-OMAD, on a structure that the potential relaxed and DFT didn't. Its strains are put on the cell that is given, and DFT gives their effect on the gap.", "That expansion may be far off, as the learned potential that gives it has no dispersion, which layers, chains and molecules need.", "The phonons were calculated in one supercell, of 96 atoms and with one wave vector for its electrons, and interpolated to a mesh of 16×22×8, with a correction for longer polar waves.", "The vibrations are calculated without rVV10, in the cell that was relaxed with it.", "In our tests on layered HfS₂ and MoSe₂, the gap's fall from 0 to 300 K at a fixed lattice was a fifth and a half of the measured one (PMC9502516 and PMC8978178), and the expansion made both misses larger.", "Fröhlich's binding, αħω, is what the field of the polar phonons alone would give a carrier at its band edge, and is only for comparison. Its mass is the square of the mean of √m over directions and over the edge's bands, a polar phonon's energy from the edge.", "A band edge's k is in the reciprocal vectors of the cell that is given."], "caution": "Some of these results are doubtful; see the notes after them.", "structure": {"cell": {"a": 4.996, "b": 3.402, "c": 8.818, "beta": 97.44}, "sites": [["Ti", "2e", 0.2155, 0.25, 0.3476], ["S", "2e", 0.0293, 0.25, 0.822], ["S", "2e", 0.6227, 0.25, 0.8254], ["S", "2e", 0.7381, 0.25, 0.4498]], "relaxed_in": "r²SCAN+rVV10", "starting_structure": "a measured one from the Crystallography Open Database"}, "values": {"slope_at_300_K_meV_per_K": null, "zero_point_shift_meV": null, "shift_at_300_K_meV": null, "change_from_0_to_300_K_meV": null, "band_gap_at_300_K_in_r²SCAN+rVV10_eV": null, "by_vibrations_at_a_fixed_lattice": {"slope_at_300_K_meV_per_K": -0.06, "zero_point_shift_meV": -36, "shift_at_300_K_meV": -44}, "valence_edge_at_a_fixed_lattice": {"at": "Γ", "slope_at_300_K_meV_per_K": 0.14, "zero_point_shift_meV": 34, "shift_at_300_K_meV": 60}, "conduction_edge_at_a_fixed_lattice": {"at": "the zone-boundary point k = (0, 0, 0.5)", "slope_at_300_K_meV_per_K": 0.07, "zero_point_shift_meV": -2, "shift_at_300_K_meV": 16}, "frohlich_coupling": {"hole": 0.43, "electron": 0.43}, "frohlich_binding_meV": {"hole": 18, "electron": 18}, "frohlich_mass_m_e": {"hole": 0.98, "electron": 1.1}, "mean_electronic_permittivity": 9.7, "mean_static_permittivity": 13.3, "mean_polar_phonon_meV": 41, "mean_phonon_meV": 32, "rms_displacement_along_one_axis_pm": {"S": {"0 K": 5.2, "300 K": 9.6}, "Ti": {"0 K": 4.2, "300 K": 7.9}}}, "measured": ["The measured band gap is 1.2 ± 0.08 eV, at room temperature, by scanning tunnelling spectroscopy, on exfoliated ribbons, taken here to be of the form with space group P2_1/m (Molina-Mendoza et al., arXiv:1509.05577, 2015).", "Another published value of the band gap is about 1 eV, at an unstated temperature, on whiskers, taken here to be of the form with space group P2_1/m (quoted by Lipatov et al., 2015).", "A measured gap includes the effects of vibrations and of spin–orbit coupling, which usually narrow it, and an optical one is lower again by the exciton's binding. Where the gap is indirect, a value that isn't said to be direct or indirect may be the lowest direct gap."], "ground_state": {"method": "r²SCAN+rVV10", "program": "our DFT code", "energy_above_hull_meV_per_atom": 0, "band_gap_eV": 0.48, "magnetic_order": "none"}, "notes_on_the_results": {"notes": ["The expansion changes the volume by +0.59% at 0 K and +1.42% at 300 K, by which temperature it has changed a by +0.16%, b by +0.43% and c by +0.73%.", "That would move the gap by +6 meV at 0 K and +11 meV at 300 K, with a slope of +0.030 meV/K.", "With that expansion the gap's shifts at 0 and 300 K would be −30 and −34 meV, with a slope of −0.032 meV/K. Those totals are too unsure to be among the values, and the shifts at a fixed lattice aren't those of a real crystal.", "Halving that mesh moves the shifts at 0 and 300 K by 4 and 1 meV, and the slope by 0.03 meV/K.", "In VASP's runs for the vibrations, the gap between the wave vectors of the ground state's edges is 0.51 eV before any shift.", "The modes that slide and bend the layers are therefore rough, and so is the slope, which they feed.", "The remaining notes are on the crystal's structure and ground state.", "Learned potentials relaxed some other structures of this formula and put them higher, and DFT didn't calculate them, so one may still be lower.", "In r²SCAN+rVV10, a gap as narrow as this crystal's is often half the real one, or less."]}, "run_times": {"this_property": ["Our DFT code, r²SCAN single point (8 atoms, 288 k-points): 28 s on 4 vCPUs (Intel Xeon).", "Our DFT code, r²SCAN DFPT permittivity and Born charges with their ground state (8 atoms, 288 k-points, 1,152-point k-mesh for the field's response in a reduced basis): 3.0 min on 16 vCPUs (Intel Xeon).", "The learned potential PET-OMAD, relaxation, and quasi-harmonic phonons in supercells (8-atom unit cell): 1.9 min on 4 vCPUs (AMD EPYC).", "Our DFT code, r²SCAN+rVV10 single point, 4 runs (8 atoms, 288 k-points): 36 to 38 s each on 4 vCPUs (Intel Xeon), summing to 2.5 min.", "Our DFT code, r²SCAN+rVV10 single point with band energies, 4 runs (8 atoms, 150 k-points, bands at 77 k-points): 4 to 9 s each on 16 vCPUs (Intel Xeon), summing to 22 s."]}}